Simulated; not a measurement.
{"material": "AlN with Li on 4.17% of the cation sites and Ti on 8.33% of the cation sites, stress-free", "series": ["AlN with n Li on cation sites and 2n Ti on cation sites, in a cell of 48 formula units, stress-free: the number n changes", "AlN with 2 Li on cation sites and 4 X on cation sites, in a cell of 48 formula units, stress-free: the element X changes"], "method": "Plane-wave PAW DFT in our DFT code, with static nuclei, in a neutral periodic cell of 48 formula units, Al42Ti4Li2N48. Structures were searched with the learned potential PET-MAD, which also proposed the steps, and relaxed on r²SCAN+rVV10's forces at the k-point (¼, ¼, ¼). Values in r²SCAN, PBEsol and LDA are each relaxed again in that functional, on its own lattice, and HSE06's are single points on the r²SCAN+rVV10 structures. Energies, gaps and charges are taken on four k-points that include Γ, after a search for lower electronic states, which also tries spin in the main method, and in the others if the gap is narrow. A gap is between the last filled and the first empty level there, a defect's included. The smooth cutoff is centred at 570 eV, or 510 eV in HSE06. The cell's size and c/a are free, and it keeps its hexagonal shape. The cations are in one fixed quasi-random arrangement. Coordinations are Hoppe's effective ones, with their weighted bond lengths. The dopants' and vacancies' sites aren't searched again in the reversed state, so it can differ in energy. Uniform reversal is a climbing elastic band on which the columns of atoms along c are held in step. The atoms are otherwise free. A barrier is its top over the starting state. That top wasn't tested for a second unstable direction, so a lower way may lie beside it. The polarisation is half the charge that a reversal moves along c, by Berry phases. Those phases, and the images' and the reversed state's energies, are at (¼, ¼, ¼). The steepest slope is the field along c at which the band's own path would run downhill throughout. Nothing is relaxed in a field, so it only estimates the intrinsic coercive field. Real films switch by nuclei and moving walls, at lower fields. The free path holds no atoms, and its barrier depends on the cell's size. It was searched with PET-MAD, on which its way between the saddles rests. The other methods have only the saddle that is highest in the main one.", "known_errors": ["The checks against measurements give mean differences, for r²SCAN+rVV10 unless another method is named. Our marks were set beforehand. A value's is in brackets, and changes between compositions or stresses have to be within 50% of their size, with 80% going the right way.", "The polarisation, against the remanent one of AlScN, AlBN, AlYN, AlGdN, GaScN and ZnMgO films: 7% off on 15 values (mark 10%); the changes are 37% off; 6 of 6 go the right way. This met our marks.", "The steepest slope of a uniform reversal's energy against its polarisation, in stress-free cells, against alloy films' coercive fields: 4.0 times as large on 9 values (mark 50%). This missed our marks. In clamped AlScN it's 6 times. Films switch by nuclei and moving walls.", "That slope's relative changes, against those of coercive fields: the changes are 39% off; 12 of 14 go the right way. This met our marks.", "Barriers have no measured values. Other dopants weren't checked, nor the effects of vacancies.", "VASP's r²SCAN+rVV10 differs by 1% on 6 barriers (of 228 meV per formula unit on average).", "In undoped crystals, on 24 barriers (of 409 meV per formula unit on average), the differences from the RPA are 3% for r²SCAN+rVV10, 4% for r²SCAN, 8% for PBEsol, 4% for LDA and 2% for HSE06.", "The free path is searched twice, the second time harder, and the lower sound one is kept. ", "Our DFT code warns that the Berry phases' mesh is coarse, but 2×2×4 k-points changed 7 polarisations by 0.2% at most.", "Another quasi-random arrangement of the dopants changed 12 uniform barriers by 4% on average, and 19 meV per formula unit at most."], "starting_state": {"r²SCAN+rVV10": {"a_A": 3.128, "c_A": 4.975, "c_over_a": 1.59, "mean_u": 0.3832, "least_and_most_buckling_of_a_column_A": [0.5, 0.64], "volume_per_cation_site_A3": 21.08, "by_element": {"Al": {"coordination": 4.0, "bond_A": 1.889, "bader_charge_e": 2.5}, "Ti": {"coordination": 4.0, "bond_A": 1.916, "bader_charge_e": 2.05}, "Li": {"coordination": 3.9, "bond_A": 2.017, "bader_charge_e": 0.87}, "N": {"coordination": 3.9, "bond_A": 1.896, "bader_charge_e": -2.39}}}, "gap_eV": {"r²SCAN+rVV10": 2.41, "HSE06": 3.43}}, "uniform_reversal": {"by the layered hexagonal structure": {"motion": "Each buckled layer flattens, and buckles the other way.", "barrier_meV_per_formula_unit": {"r²SCAN+rVV10": 150.6, "r²SCAN": 159.4, "PBEsol": 121.1, "LDA": 117.2, "HSE06": 149.5}, "polarisation_uC_per_cm2": {"r²SCAN+rVV10": 131.1, "r²SCAN": 130.9, "PBEsol": 129.8, "LDA": 131.8}, "steepest_slope_as_a_field_there_and_back_MV_per_cm": {"r²SCAN+rVV10": [22.7, 22.5], "r²SCAN": [23.4, 23.4], "PBEsol": [19.0, 18.7], "LDA": [18.9, 18.6]}, "reversed_state's_energy_meV_per_formula_unit": {"r²SCAN+rVV10": -5.0, "r²SCAN": -5.0, "PBEsol": -4.9, "LDA": -5.1}, "r²SCAN+rVV10": {"anions'_mean_travel_against_the_cations_A": 1.161, "effective_charge_of_an_anion_over_that_travel_e": -2.97, "images": {"charge_switched_uC_per_cm2": [0.0, 8.3, 19.7, 35.7, 58.1, 87.6, 126.8, 171.8, 202.5, 225.9, 242.6, 254.0, 262.1], "energy_meV_per_formula_unit": [0.0, 13.6, 46.7, 91.2, 133.1, 150.7, 137.9, 146.5, 129.2, 86.9, 40.9, 8.0, -5.0], "largest_force_left_eV_per_A": 0.06}}, "top": {"r²SCAN+rVV10": {"a_A": 3.276, "c_A": 4.297, "c_over_a": 1.312, "mean_u": 0.4636, "least_and_most_buckling_of_a_column_A": [0.14, 0.17], "volume_per_cation_site_A3": 19.97, "by_element": {"Al": {"coordination": 4.2, "bond_A": 1.921, "bader_charge_e": 2.52}, "Ti": {"coordination": 4.4, "bond_A": 1.956, "bader_charge_e": 2.06}, "Li": {"coordination": 4.1, "bond_A": 2.02, "bader_charge_e": 0.87}, "N": {"coordination": 4.2, "bond_A": 1.927, "bader_charge_e": -2.41}}}, "gap_eV": {"r²SCAN+rVV10": 1.73, "HSE06": 2.68}}}}, "lowest_free_path_found": {"search": "PET-MAD relaxed 10 paths, towards 1 reversed state. The one that was kept, by its r²SCAN+rVV10 top, began as the route by the layered hexagonal structure, taken by single columns. It has 20 high summits in PET-MAD, of which r²SCAN+rVV10 refined 1.", "barrier_meV_per_formula_unit": {"r²SCAN+rVV10": 69.6, "r²SCAN": 66.2, "PBEsol": 67.5, "LDA": 70.4, "HSE06": 66.0}, "r²SCAN+rVV10": {"barrier_eV_per_cell": 3.34, "barrier_over_the_lowest_uniform_one": 0.46, "columns_at_the_top": {"under a fifth of the way": 10, "on their way": 1, "over four fifths of the way": 13}}, "top": {"r²SCAN+rVV10": {"a_A": 3.137, "c_A": 5.037, "c_over_a": 1.606, "mean_u": 0.5153, "least_and_most_buckling_of_a_column_A": [-0.68, 0.62], "volume_per_cation_site_A3": 21.46, "by_element": {"Al": {"coordination": 3.9, "bond_A": 1.884, "bader_charge_e": 2.5}, "Ti": {"coordination": 3.9, "bond_A": 1.911, "bader_charge_e": 2.05}, "Li": {"coordination": 3.8, "bond_A": 2.017, "bader_charge_e": 0.87}, "N": {"coordination": 3.9, "bond_A": 1.89, "bader_charge_e": -2.4}}}, "gap_eV": {"r²SCAN+rVV10": 2.55, "HSE06": 3.56}}}, "changes": {"from": "AlN, stress-free", "the barrier to uniform reversal by the layered hexagonal structure, in meV per formula unit": {"r²SCAN+rVV10": -75.6, "r²SCAN": -75.4, "PBEsol": -73.4, "LDA": -76.9, "HSE06": -74.1, "methods_agree_on_the_sign": "yes"}, "the barrier on the lowest free path found, in meV per formula unit": {"r²SCAN+rVV10": -25.4, "r²SCAN": -25.2, "PBEsol": -25.0, "LDA": -25.6, "HSE06": -26.0, "methods_agree_on_the_sign": "yes"}, "the polarisation that reverses by the layered hexagonal structure, in μC/cm²": {"r²SCAN+rVV10": -3.9, "r²SCAN": -3.8, "PBEsol": -4.0, "LDA": -4.2, "methods_agree_on_the_sign": "yes"}}, "r²SCAN+rVV10_structure_at_the_top_by_the_layered_hexagonal_structure": {"cell_A": [[9.828, 0.0, 0.0], [0.0, 11.348, 0.0], [0.0, 0.0, 8.594]], "fractional_positions": {"Al": "0.9982 0.9987 0.9807; 0.1652 0.2498 0.9799; 0.0012 0.1640 0.2295; 0.1661 0.4163 0.2247; 0.9981 0.9989 0.4801; 0.1630 0.2507 0.4803; 0.0000 0.1649 0.7309; 0.1642 0.4151 0.7341; 0.0006 0.5036 0.9743; 0.1689 0.7471 0.9649; 0.0045 0.6716 0.2292; 0.1645 0.9127 0.2217; 0.9985 0.5028 0.4857; 0.1667 0.7474 0.4972; 0.9954 0.6713 0.7316; 0.1643 0.9169 0.7375; 0.3334 0.0002 0.9850; 0.5009 0.2485 0.9847; 0.3308 0.1681 0.2269; 0.4991 0.4140 0.2323; 0.5024 0.2479 0.4753; 0.3313 0.1663 0.7326; 0.3337 0.5022 0.9820; 0.5021 0.7461 0.9835; 0.3328 0.6717 0.2168; 0.5009 0.9150 0.2226; 0.5026 0.7478 0.4776; 0.5012 0.9143 0.7364; 0.6679 0.9983 0.9796; 0.8331 0.2483 0.9751; 0.6667 0.1634 0.2294; 0.6690 0.9996 0.4812; 0.8339 0.2487 0.4849; 0.6678 0.1635 0.7312; 0.8339 0.4167 0.7349; 0.6668 0.5065 0.9883; 0.8295 0.7479 0.9963; 0.8344 0.9166 0.2318; 0.6702 0.5044 0.4710; 0.8320 0.7484 0.4650; 0.6679 0.6733 0.7194; 0.8336 0.9129 0.7283", "Ti": "0.3331 0.9983 0.4737; 0.5030 0.4156 0.7267; 0.3302 0.5047 0.4761; 0.8346 0.4152 0.2243", "Li": "0.3380 0.6717 0.7420; 0.6646 0.6714 0.2389", "N": "0.0010 0.0009 0.2120; 0.1651 0.2503 0.2115; 0.9991 0.1665 0.4616; 0.1598 0.4160 0.4593; 0.9998 0.0012 0.7116; 0.1653 0.2493 0.7116; 0.9997 0.1666 0.9619; 0.1673 0.4165 0.9629; 0.0036 0.5025 0.2078; 0.1662 0.7512 0.2035; 0.0037 0.6643 0.4619; 0.1641 0.9137 0.4588; 0.9992 0.4990 0.7153; 0.1575 0.7556 0.7203; 0.9966 0.6666 0.9618; 0.1676 0.9200 0.9644; 0.3313 0.0029 0.2140; 0.4992 0.2480 0.2143; 0.3319 0.1715 0.4608; 0.5046 0.4149 0.4628; 0.3323 0.0013 0.7095; 0.5004 0.2445 0.7092; 0.3334 0.1678 0.9624; 0.5012 0.4154 0.9612; 0.3341 0.4950 0.2150; 0.4929 0.7557 0.2146; 0.3301 0.6679 0.4513; 0.5015 0.9199 0.4582; 0.3320 0.4891 0.7060; 0.5066 0.7573 0.7064; 0.3349 0.6631 0.9759; 0.4990 0.9192 0.9649; 0.6671 0.0002 0.2111; 0.8338 0.2448 0.2091; 0.6684 0.1670 0.4613; 0.8359 0.4147 0.4603; 0.6669 0.0005 0.7125; 0.8333 0.2500 0.7145; 0.6660 0.1668 0.9623; 0.8330 0.4164 0.9641; 0.6653 0.4891 0.2142; 0.8434 0.7550 0.2204; 0.6674 0.6645 0.4749; 0.8331 0.9194 0.4621; 0.6711 0.4980 0.7080; 0.8355 0.7519 0.7022; 0.6685 0.6660 0.9500; 0.8330 0.9157 0.9615"}}, "run_times": ["one route's r²SCAN+rVV10 relaxations and elastic bands in our DFT code, with starts and steps from PET-MAD (96 atoms): 518 s on 8 vCPUs (Intel Xeon).", "a search for paths with PET-MAD, and its r²SCAN+rVV10 saddles in our DFT code, 2 runs (96 atoms): 2,330 to 5,436 s each on 16 vCPUs (AMD EPYC).", "r²SCAN+rVV10 single points in our DFT code, with a search for lower electronic states and Bader charges (96 atoms): 708 s on 8 vCPUs (Intel Xeon).", "the phases, bands and saddle relaxed again in r²SCAN, in our DFT code, with steps from PET-MAD (96 atoms): 571 s on 8 vCPUs (Intel Xeon).", "r²SCAN single points in our DFT code, with a search for lower electronic states (96 atoms): 410 s on 8 vCPUs (Intel Xeon).", "the phases, bands and saddle relaxed again in PBEsol, in our DFT code, with steps from PET-MAD (96 atoms): 543 s on 8 vCPUs (Intel Xeon).", "PBEsol single points in our DFT code, with a search for lower electronic states (96 atoms): 67 s on 8 vCPUs (Intel Xeon).", "the phases, bands and saddle relaxed again in LDA, in our DFT code, with steps from PET-MAD (96 atoms): 233 s on 8 vCPUs (AMD EPYC).", "LDA single points in our DFT code, with a search for lower electronic states (96 atoms): 49 s on 8 vCPUs (AMD EPYC).", "HSE06 single points in our DFT code, with a search for lower electronic states (96 atoms): 34 s on one H100.", "r²SCAN+rVV10 single points in our DFT code, with a search for lower electronic states and Berry phases (96 atoms): 271 s on 8 vCPUs (AMD EPYC).", "r²SCAN single points in our DFT code, with a search for lower electronic states and Berry phases (96 atoms): 424 s on 8 vCPUs (Intel Xeon).", "PBEsol single points in our DFT code, with a search for lower electronic states and Berry phases (96 atoms): 97 s on 8 vCPUs (Intel Xeon).", "LDA single points in our DFT code, with a search for lower electronic states and Berry phases (96 atoms): 135 s on 8 vCPUs (Intel Xeon)."]}